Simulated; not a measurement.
{"formula": "KBi4F13", "space_group": "I-4", "property": "point defect", "of": {"defect": "O on F's site", "site": ["F", "2c", 0, 0.5, 0.25]}, "method": {"name": "r²SCAN supercell at one k-point, searched from several starting structures in PBEsol, corrected for its size, and set against HSE06's band edges", "program": "VASP 6.6.1, with our DFT code for the band edges and the permittivity, and pydefect 0.10.1 for the correction", "known_error": "Twenty-four acceptors' levels were 0.26 eV from measured ones on average, and mostly too deep; formation energies were 0.5 eV off for Schottky and Frenkel pairs, nearly all in halides, and a like calculation of neutral oxygen vacancies was 0.8 eV off."}, "notes": ["The remaining notes are on the crystal's structure and ground state.", "Without spin–orbit coupling, the gap in r²SCAN of a compound of Pb, Bi or Po can be far wider than the real one, as it is in PbTe and Bi₂Te₃.", "With spin–orbit coupling a gap in r²SCAN is usually too narrow, so it needn't be nearer the real one than the gap without."], "caution": "Some of these results are doubtful; see the notes after them.", "structure": {"cell": {"a": 9.131, "c": 6.227}, "sites": [["K", "2a", 0, 0, 0], ["Bi", "8g", 0.0552, 0.2998, 0.5072], ["F", "2c", 0, 0.5, 0.25], ["F", "8g", 0.0636, 0.3579, 0.893], ["F", "8g", 0.0879, 0.8561, 0.6723], ["F", "8g", 0.118, 0.7664, 0.2759]], "relaxed_in": "r²SCAN", "starting_structure": "a guess, made by putting other elements into another crystal's structure, and relaxing or resizing it with learned potentials"}, "values": {"host_band_gap_eV": 6.61, "stable_charges": [3, 1, 0, -1], "further_charges_may_be_stable": true, "transition_levels": [{"charges": "+3/+1", "above_valence_band_eV": 1.05, "below_conduction_band_eV": 5.55}, {"charges": "+1/0", "above_valence_band_eV": 1.24, "below_conduction_band_eV": 5.36}, {"charges": "0/-1", "above_valence_band_eV": 1.39, "below_conduction_band_eV": 5.21}], "formation_energy_with_fermi_level_at_valence_band_top_eV": {"+3": -1.37, "+2": -0.24, "+1": 0.74, "0": 1.98, "-1": 3.37}, "formation_energy_with_fermi_level_in_mid_gap_eV": 0.07, "growth_for_these_energies": {"favours_the_defect": "most", "chemical_potentials_from_elements_at_0_K_eV": {"O": -1.1, "F": -2.87}, "in_equilibrium_with": ["O₂ gas at 1000 K and 1 bar", "solid KBiF₄ (structure by analogy)", "solid Bi₇O₅F₁₁ from the Materials Project"]}, "unpaired_electrons": {"+3": 0, "+1": 0, "0": 1, "-1": 0}, "capture_of_a_carrier": {"charge_before": 0, "captures": "electron", "zero_phonon_line_eV": 5.21, "relaxation_energy_eV": 1.56, "mean_phonon_energy_meV": 33, "huang_rhys_factor": 46.7, "classical_barrier_to_nonradiative_capture_eV": 2.15, "emission_peak_if_radiative_eV": 3.66, "emission_width_at_300_K_eV": 0.71}}, "ground_state": {"method": "r²SCAN", "program": "our DFT code", "energy_above_hull_meV_per_atom": 0, "magnetic_order": "none"}, "notes_on_the_results": {"notes": ["Charges from +3 to −1 were calculated, in a supercell of 72 atoms whose images lie 11.1 Å apart. There, at one mean-value k-point, away from Γ, VASP relaxed 18 defect structures with PBEsol, and then, with r²SCAN, the best at each charge that the defect held. A relaxation stops, often at its first step in the second functional, once it is predicted to gain under 4 meV more in the first or 8 meV in the second, and that gain is counted. One that runs out of steps may have up to 50 meV left. The size correction (after Kumagai and Oba) uses a static permittivity of 19 to 31 by axis. Of three sites it is on the one that is lowest at a charge of −1, by 0.50 and 0.52 eV in PBEsol. Its other charges were started only there, and on another site its levels may differ. Of the four sites that F has, only three were calculated.", "Aligned by the mean electrostatic potential, HSE06's valence-band top lies 0.66 eV below r²SCAN's, and its conduction-band bottom 0.25 eV above r²SCAN's, whose gap is 5.69 eV with the supercell's settings. These values leave out spin–orbit coupling, which narrows the ground state's gap by 0.80 eV. Unless it is said below, a deep level stays put while those edges move, so its depth changes by that edge's shift.", "The level (+3/+1) takes more than one electron at once, but there the charge +2 lies 0.08 eV higher, so near that a negative U isn't shown.", "At a charge of −1, it has 4 Bi at 2.32 Å and 8 F at 2.65 to 2.69 Å, where F had 4 Bi at 2.48 Å and 8 F at 2.64 to 2.67 Å. At a charge of 0, with one unpaired electron and 75% of the atoms' spin on one O, it has 4 Bi at 2.39 to 2.58 Å and 8 F at 2.55 to 2.73 Å, where F had 4 Bi at 2.48 Å and 8 F at 2.64 to 2.67 Å. At a charge of +1, it has 4 Bi at 2.09 to 2.46 Å and 8 F at 2.55 to 2.71 Å, where F had 4 Bi at 2.48 Å and 8 F at 2.64 to 2.67 Å, and one F atom has moved 1.0 Å towards the defect's site. At a charge of +3, it has 4 Bi at 2.16 to 2.63 Å and 8 F at 2.52 to 2.82 Å, where F had 4 Bi at 2.48 Å and 8 F at 2.64 to 2.67 Å, and lies 0.3 Å off the site, and 3 F atoms have moved 0.6 to 0.8 Å off their sites.", "At a charge of 0 the defect can capture an electron from the conduction-band bottom, which frees 5.21 eV. The atoms then move, by 5.5 amu^½ Å in mass-weighted distance, and give 1.56 eV to phonons, so the emission peaks at 3.66 eV. Of that relaxation, 0.57 eV is the correction for the cell's size, mostly for the ions' polarisation beyond it. The motion and its forces are only those within the cell. By the forces that set off that motion, the phonons' mean energy is 33 meV, and so the Huang–Rhys factor is 47. That makes the band 0.54 eV wide at half its height in the cold, and 0.71 eV at 300 K. The two states' parabolas cross 2.2 eV up, which is the classical barrier to capture without light. Any error in HSE06's gap passes into these energies. Stiff modes rule the phonons' mean energy, so the Huang–Rhys factor is a lower bound. The electron is taken from its band's edge, though by this method it first traps itself in this crystal, by 1.45 eV, which would lower the zero-phonon line by as much. In our tests in GaN, this method's emission peaks were 0.15 to 0.9 eV too low.", "F₂ and O₂ are taken as no richer than at 1000 K and 1 bar, and all else is at 0 K. With the Fermi level less than 0.46 eV above the valence-band top, or less than 3.24 eV below the conduction-band bottom, its energy is below zero, so it would form until it had pushed the Fermi level back.", "By this method, the last hole at a charge of +3 is bound hardly more deeply, if at all, than one that traps itself in the perfect crystal, which gains 1.06 eV with its self-interaction avoided. So it may belong or pass to the host, and that charge may not be stable. The charge 0 is stable by only 0.07 eV, which is within this method's error, so it may not be stable at all. No charge more positive than +3 was calculated, though it may reach one, so a level may be missing, and the formation energy too high. Only the nearest neighbours are listed, so longer bonds may be left out. In such a compound of Bi, HSE06's gap may be too wide as well as too narrow, and the levels' depths err with it. The edges' error also passes into the formation energies of charged states, and of those with a shallow or localised carrier."]}, "run_times": {"this_property": ["Our DFT code, HSE06 single point with band energies (18 atoms, 3×3×3 k-mesh, bands at 3 k-points): 64 s on 16 vCPUs (Intel Xeon).", "Our DFT code, r²SCAN single point with band energies (18 atoms, 5×5×5 k-mesh, bands at 4 k-points): 26 s on 4 vCPUs (Intel Xeon).", "Our DFT code, r²SCAN DFPT Γ-point phonons, permittivity and Born charges with their ground state (18 atoms, 32 k-points, further k-points of its own for the field's response): 33 s on 16 vCPUs (AMD EPYC).", "pydefect, finite-size charge corrections, 21 runs: 2 to 3 s each on 4 vCPUs, summing to 48 s.", "Its runs, timed or not, include those on the perfect crystal, and any on an element, but not those behind its hull of competing phases."]}}